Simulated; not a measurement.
{"formula": "Al2Se3", "space_group": "Cc", "property": "point defect", "of": {"defect": "O on Se's site", "site": ["Se", "4a", 0.1352, 0.4152, 0.3644]}, "method": {"name": "HSE06 supercell at one k-point, with the atoms held where r²SCAN+rVV10 left them after a search in PBEsol, and corrected for its size", "program": "VASP 6.6.1, with our DFT code for the band gap and the permittivities, and pydefect 0.10.1 for the correction", "known_error": "This sort of defect wasn't checked systematically, but donors' levels deeper than 0.1 eV were 0.3 eV from measured ones on average, and anion vacancies' 0.5 eV; it binds localised holes less deeply than our study in r²SCAN, by up to 2 eV in the widest gaps."}, "notes": ["Charges from +2 to −2 were calculated, in a supercell of 50 atoms whose images lie 10.8 Å apart. There, at one mean-value k-point, away from Γ, VASP relaxed 18 defect structures with PBEsol, and then, with r²SCAN+rVV10, the best at each charge that the defect held. A relaxation stops, often at its first step in the second functional, once it is predicted to gain under 4 meV more in the first or 8 meV in the second, and that gain is counted. One that runs out of steps may have up to 50 meV left. The size correction (after Kumagai and Oba) uses a static permittivity of 7.6 to 8.9 by axis. Of three sites it is on the one that is lowest at a charge of 0, by 0.44 and 0.50 eV in PBEsol. Its other charges were started only there, and on another site its levels may differ.", "An electron that might trap itself beside it wasn't sought. Only the nearest neighbours are listed, so longer bonds may be left out.", "The remaining notes are on the crystal's structure and ground state.", "A crystal with this formula and space group has been made, but this one began from another, predicted structure, and needn't have the same arrangement of atoms.", "The gap in r²SCAN+rVV10 is typically 20 to 30% too narrow, by our tests."], "caution": "Some of these results are doubtful; see the notes after them.", "structure": {"cell": {"a": 6.68, "b": 11.725, "c": 6.656, "beta": 108.64}, "sites": [["Al", "4a", 0, 0.0847, 0], ["Al", "4a", 0.0314, 0.2525, 0.5026], ["Se", "4a", 0.1352, 0.4152, 0.3644], ["Se", "4a", 0.1457, 0.2542, 0.8877], ["Se", "4a", 0.1586, 0.0792, 0.3837]], "relaxed_in": "r²SCAN+rVV10", "starting_structure": "a calculated one from the Alexandria database"}, "values": {"host_band_gap_eV": 2.97, "stable_charges": null, "transition_levels": [{"charges": "0/-2", "above_valence_band_eV": null, "below_conduction_band_eV": null}]}, "ground_state": {"method": "r²SCAN+rVV10", "program": "our DFT code", "energy_above_hull_meV_per_atom": 5, "magnetic_order": "none"}, "notes_on_the_results": {"notes": ["VASP then ran HSE06 on three of the defect's structures and on the perfect cell, with the atoms held. Those are the states that were stable in r²SCAN or might become so, and the hybrid hasn't tested any other charge. The valence-band top is the perfect cell's highest level, moved by r²SCAN's step from its k-point to the true top, and the gap of 3.0 eV is HSE06's by our DFT code.", "As the Fermi level rises through the gap, the defect's charge seems to go from 0 to −2. (0/−2) isn't settled: at a charge of −1, no state was found that holds its hole, but with a calculated band mass of 1.1 free-electron masses that would be bound too tightly for a hydrogen-like model. Whatever that state's energy, the charges 0 and −2 cross 2.96 eV above the valence-band top and 0.01 eV below the conduction-band bottom. The charge of 0 may not be stable at all, since the state at a charge of −1 may lie lower. No positive state was found to be stable in the gap.", "Counting from the valence-band top, the study from r²SCAN+rVV10's energies, in the same gap, has (+1/0) at 0.12 eV; (0/−2) unsettled at 2.92 eV. That study's energy at a charge of +1 isn't plain r²SCAN's, whose self-interaction tends to spread a carrier. The trapped hole's energy is taken from its orbital, as calculated in the same structure without that carrier.", "At a charge of 0, it has 2 Al at 1.70 Å, where Se had 2 Al at 2.31 Å, and lies 0.9 Å off the site. At a charge of −2, it has 2 Al at 1.71 Å, where Se had 2 Al at 2.31 Å, and lies 0.7 Å off the site, and one Al atom has moved 0.8 Å off its site.", "In HSE06 some of the charge is in a band at a charge of +1, so that state is left out.", "At a charge of −2 at least one starting structure didn't settle, or rearranged the whole cell, and is left out.", "HSE06 often makes so wide a gap too narrow, by a few tenths of an eV or, in the widest, by over 2 eV, so levels may lie further from one edge or both than is given, and one just inside the true gap may be missed.", "The remaining notes are on the crystal's structure and ground state.", "The crystal lies 5 meV per atom above another structure of this formula, one built by analogy with a form of GaCrSe₃, in space group Pnma."]}, "run_times": {"this_property": ["Our DFT code, r²SCAN single point, 2 runs (10 atoms): 12 s (36 k-points) and 28 s (180 k-points) on 4 vCPUs (AMD EPYC).", "Our DFT code, r²SCAN single point with band energies (10 atoms, 36 k-points, bands at 97 k-points): 10 s on 16 vCPUs (AMD EPYC).", "Our DFT code, r²SCAN single point with band energies, 2 runs (10 atoms): 12 s (36 k-points, bands at 11 k-points) and 21 s (80 k-points, bands at 4 k-points) on 4 vCPUs.", "Our DFT code, HSE06 single point (10 atoms, 36 k-points): 47 s on 16 vCPUs (Intel Xeon).", "Our DFT code, r²SCAN DFPT Γ-point phonons, permittivity and Born charges with their ground state (10 atoms, 4×4×4 k-mesh, further k-points of its own for the field's response): 72 s on 16 vCPUs (Intel Xeon).", "pydefect, finite-size charge corrections, 18 runs: 2 to 3 s each on 4 vCPUs (AMD EPYC), summing to 43 s.", "Its runs, timed or not, include those on the perfect crystal, and the semilocal search for the defect's structures."]}}